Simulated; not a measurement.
{"material": "amorphous HfO₂", "defect": "H in place of O", "method": "These results are calculated by density functional theory, in the hybrid HSE06 unless a key names another functional. The film is modelled by 6 periodic cells, with no surface, which were chosen from 12 for a low energy and a wide gap. First the learned potential PET-MAD-S 1.6 quenched them from the melt at about 70 K/ps, with springs to keep hot anions from pairing. r²SCAN then aged each by keeping whichever of over 100 local disturbances lowered it, and r²SCAN+rVV10 relaxed it to zero stress. Plain r²SCAN then relaxed its atoms once more. Each site is a random O atom of a cell. The film only relaxes about the defect, and isn't melted or annealed with it, so an impurity that was there during growth may be bonded otherwise. Our plane-wave PAW DFT code relaxed each charge at fixed volume and spin, first in r²SCAN (500 eV) from distorted starts and from the neighbouring charges' structures, and then in HSE06 (450 eV) from the best of those, at Γ. Spin–orbit coupling and zero-point motion are left out. Charged cells have Kumagai and Oba's correction, and vertical levels that of Gake et al., both in our own code, with the film's dielectric constants from perturbation theory in r²SCAN, at Γ in one to three of its cells.", "known_error": "In our tests, mostly on vacancies, H and main-group guests in oxides and nitrides, a site's thermodynamic level in HSE06 moved by 0.05 eV in VASP at the same structures (root mean square), by 0.2 in a cell four times as large, and by 0.2 with 60% more starts, which moved a mean of six sites by 0.1. Most hardly moved, and a few by 1 eV or more. Those starts moved HSE06's vertical levels by 0.4 eV, and formation energies in both HSE06 and r²SCAN by 0.2, apart from two sites in Si₃N₄. Where we compared them, HSE06's gaps of such cells lay from about 1.5 eV under measured ones (SiO₂ and AlN) to about 1 over (Nb₂O₅), so whether a level near an edge is in a real film's gap isn't settled.", "check_against_measurements": "In HSE06, eleven vertical levels in amorphous oxides were 0.9 eV from measured absorption, photoemission and detrapping energies (root mean square), which misses our bar of 0.6, though an absorption also has the attraction that these leave out. The error in a change was 1.2 eV, against 2.1 for predicting none. HSE06's thermodynamic levels in two silicate glasses failed against redox potentials in melts: under 80% of pairs were in order, and changes were worse than predicting none. A melt compensates each charge and these cells don't, and the errors follow the defect's charge, by about 1 eV for each unit.", "definitions": "A level is the Fermi level at which two relaxed charges are equal in energy, whatever barrier lies between them. A vertical level keeps the atoms of its first charge, and has no attraction between electron and hole. Each method's edges are its own highest filled and lowest empty levels of the same cell with nothing added. They can be tail states, and they and the film's own traps can lie on the miscoordinated atoms that a fast quench leaves. U is the level at which a charge gains an electron less that at which it loses one. It is given only at sites where every carrier is on or beside the defect, so its mean needn't be the difference of the mean levels. A carrier counts as spread if under about half of it lies in a sphere of 15 atoms' volume. So small a cell can't hold a shallow, hydrogen-like state. A state with no unpaired electron is spin-restricted. Each method has its own state of each charge, which is the lowest that it found, except that one with a spread carrier has to be 0.7 eV lower to count, and one with a carrier trapped elsewhere 0.5 eV. Charges that weren't tried can be lower, as the film itself can trap further carriers. A bond is any contact within 0.45 Å of the covalent radii's sum that no third atom bridges at over 80°. Formation energies have the Fermi level at the method's own valence edge, and exchange atoms with H₂ molecules and O₂ molecules. They leave out what the glass itself gained, where undoing the defect shows a gain. An atom's spin or share is that in its Voronoi cell.", "charges_tried": ["+1", "0", "−1"], "site": "6 of 6", "place_angstrom": [7.43, 2.56, 8.99], "bonds_of_the_O_that_was_there_in_r2scan": "Hf at 2.01, Hf at 2.05, Hf at 2.30 Å", "the_host_cells_atoms_by_number_of_bonds_in_r2scan": {"Hf": {"5": 1, "6": 12, "7": 19, "8": 4}, "O": {"2": 3, "3": 42, "4": 25, "5": 2}}, "structure_before_relaxing_made_from_the_r2scan_host": {"lattice_angstrom": [[11.318, 0.218, -0.187], [0.216, 10.967, -0.018], [-0.187, -0.018, 10.689]], "positions_angstrom": {"Hf1": [10.1, 7.27, 6.88], "Hf2": [10.08, 7.34, -0.16], "Hf3": [4.22, 4.71, 1.27], "Hf4": [3.18, 8.56, 7.41], "Hf5": [4.3, 5.72, 5.97], "Hf6": [0.74, 1.91, 9.26], "Hf7": [3.31, 7.65, 10.53], "Hf8": [9.92, 6.94, 3.65], "Hf9": [4.31, 1.42, 3.61], "Hf10": [8.03, 4.73, 6.18], "Hf11": [7.99, 10.23, 10.1], "Hf12": [1.18, 5.61, 9.34], "Hf13": [7.8, 1.91, 4.42], "Hf14": [5.63, 3.45, 8.88], "Hf15": [8.94, 9.8, 5.06], "Hf16": [10.22, 3.78, 3.94], "Hf17": [-0.33, 9.79, 8.67], "Hf18": [8.78, 4.35, 9.51], "Hf19": [6.71, 10.39, 2.45], "Hf20": [6.57, 7.14, 8.35], "Hf21": [2.04, 3.28, 3.38], "Hf22": [1.45, 6.5, 2.17], "Hf23": [1.15, 5.49, 5.66], "Hf24": [7.9, 4.55, 2.11], "Hf25": [3.75, 8.6, 3.21], "Hf26": [6.62, 7.55, 4.53], "Hf27": [10.22, 2.08, 1.03], "Hf28": [1.9, 0.21, 1.03], "Hf29": [3.78, 1.9, 6.77], "Hf30": [4.54, -0.04, 9.56], "Hf31": [0.54, 1.5, 5.99], "Hf32": [6.94, 7.34, 1.05], "Hf33": [6.18, 10.42, 6.59], "Hf34": [1.08, 9.06, 5.13], "Hf35": [10.05, 9.96, 1.89], "Hf36": [8.76, 1.84, 7.6], "O37": [9.69, 5.17, 2.56], "O38": [3.11, 9.21, 5.15], "O39": [9.78, 5.43, 5.28], "O40": [1.72, 8.12, 3.36], "O41": [7.88, 0.41, 6.14], "O42": [3.01, 9.28, 1.21], "O43": [3.91, 9.16, 9.28], "O44": [-0.02, 0.03, 1.91], "O45": [1.46, 3.71, 9.03], "O46": [4.67, 6.93, 7.61], "O47": [5.22, 1.12, 5.49], "O48": [6.82, 5.11, 8.75], "O49": [8.09, 9.11, 1.48], "O50": [5.84, 8.35, 2.53], "O51": [0.67, 3.43, 5.29], "O52": [6.85, 9.63, 4.55], "O53": [2.89, 4.73, 4.82], "O54": [10.83, 1.2, 7.48], "O55": [6.56, 8.44, 6.69], "O56": [8.64, 3.49, 0.59], "O57": [6.64, 10.46, 8.54], "O58": [4.18, 3.32, 2.84], "O59": [8.41, 6.46, 7.53], "O60": [6.31, 1.42, 3.07], "O61": [10.65, 7.96, 8.67], "O62": [4.65, 7.15, 4.48], "O63": [10.56, 7.67, 1.81], "O64": [8.84, 0.55, 0.82], "O65": [4.28, 10.51, 7.26], "O66": [7.81, 4.04, 4.18], "O67": [8.43, 6.07, 0.42], "O68": [6.09, 5.48, 1.71], "O69": [6.28, 10.68, 0.41], "O70": [13.85, 1.58, 2.38], "O71": [8.97, 2.56, 2.78], "O72": [8.68, 7.77, 5.19], "O73": [9.27, 3.87, 7.57], "O74": [4.69, 10.48, 3.01], "O75": [0.48, 5.53, 3.71], "O76": [0.31, 5.68, 7.47], "O77": [3.1, 5.57, 10.33], "O78": [8.67, 10.98, 3.39], "O79": [-0.68, 5.29, -0.74], "O80": [1.95, 1.55, 7.47], "O81": [4.43, 3.86, 7.11], "O82": [10.03, 2.55, 9.59], "O83": [2.17, 4.61, 1.87], "O84": [4.95, 3.51, 10.67], "O85": [4.87, 1.65, 8.45], "O86": [10.4, 9.15, 3.78], "O87": [9.76, 2.22, 5.3], "O88": [2.78, 1.97, 4.98], "O89": [3.51, 6.84, 1.9], "O90": [2.57, 6.8, 6.28], "O91": [0.65, 10.94, 4.84], "O92": [10.21, 9.42, -0.15], "O93": [1.0, 6.91, 0.3], "O94": [5.38, 7.29, 10.3], "O95": [8.98, 0.03, 8.69], "O96": [7.32, 2.83, 6.29], "O97": [11.37, 7.46, 5.24], "O98": [12.01, 2.19, 11.05], "O99": [2.2, 7.41, 8.86], "O100": [10.13, 9.39, 6.61], "O101": [0.15, 2.76, 2.81], "O102": [7.8, 8.15, 9.74], "O103": [3.03, 0.9, 10.38], "O104": [7.86, 6.76, 3.06], "O105": [1.33, 9.34, 7.2], "O106": [0.72, -0.22, 9.83], "O107": [6.39, 5.84, 5.77], "H108": [7.43, 2.56, 8.99]}}, "gap_in_hse06_ev": 5.61, "gap_in_r2scan_ev": 4.49, "levels": [{"charges": "+1/0", "above_valence_edge_in_hse06_ev": 4.67, "below_conduction_edge_in_hse06_ev": 0.94, "above_valence_edge_in_r2scan_ev": 3.85, "notes_on_hse06": ["Here a carrier lies mainly on the film's atoms beyond the defect's first neighbours at charge 0, in a trap that the film has anyway or that the defect made."]}, {"charges": "0/−1", "above_valence_edge_in_hse06_ev": 4.83, "below_conduction_edge_in_hse06_ev": 0.78, "above_valence_edge_in_r2scan_ev": 4.03, "notes_on_hse06": ["Here a carrier lies mainly on the film's atoms beyond the defect's first neighbours at charge 0 and −1, in a trap that the film has anyway or that the defect made."]}], "states_in_hse06": [{"charge": "+1", "unpaired_electrons": 0, "lowest_of_the_charges_tried_at_fermi_levels": "below 4.67 eV", "formation_energy_in_hse06_ev": 0.3, "formation_energy_in_r2scan_ev": 1.24, "correction_included_in_hse06_ev": 0.01, "bonds_of_the_added_H": "Hf at 1.95, Hf at 2.11 Å", "unpaired_electrons_tried_in_either_method": [0], "starts": {"HSE06": 1, "r²SCAN": 8}, "largest_force_ev_per_angstrom": 0.044, "relaxed_positions_of_atoms_that_moved_over_0.15_angstrom": {"Hf3": [4.27, 4.73, 1.48], "Hf14": [4.77, 4.08, 9.17], "Hf30": [4.54, 0.13, 9.54], "Hf36": [8.89, 1.82, 7.52], "O48": [6.57, 4.96, 8.81], "O53": [2.84, 4.83, 4.72], "O55": [6.49, 8.49, 6.83], "O57": [6.67, 10.76, 8.55], "O59": [8.38, 6.32, 7.66], "O65": [4.34, 10.73, 7.38], "O68": [6.12, 5.54, 1.87], "O77": [3.46, 5.39, 10.2], "O81": [4.15, 4.01, 7.07], "O84": [5.1, 3.5, 11.0], "O85": [4.72, 2.07, 8.67], "O93": [1.31, 6.89, 0.27], "O104": [7.89, 6.93, 3.07], "H108": [7.72, 2.55, 8.9]}}, {"charge": "0", "unpaired_electrons": 1, "carriers": "some trapped elsewhere in the film", "lowest_of_the_charges_tried_at_fermi_levels": "above 4.67 eV and below 4.83 eV", "formation_energy_in_hse06_ev": 4.98, "formation_energy_in_r2scan_ev": 5.08, "bonds_of_the_added_H": "Hf at 1.94, Hf at 2.12 Å", "atoms_with_most_spin": [{"atom": "Hf33", "spin": 0.26, "from_the_added_atom_angstrom": 4.3, "bonds": "O at 2.02, O at 2.08, O at 2.12, O at 2.15, O at 2.20, O at 2.27 Å"}, {"atom": "Hf15", "spin": 0.19, "from_the_added_atom_angstrom": 5.4, "bonds": "O at 2.00, O at 2.04, O at 2.07, O at 2.10, O at 2.11, O at 2.18 Å"}], "other_minima": [{"uncorrected_energy_over_this_in_hse06_ev": 0.15, "unpaired_electrons": 1}, {"uncorrected_energy_over_this_in_hse06_ev": 0.25, "unpaired_electrons": 1}], "unpaired_electrons_tried_in_either_method": [1], "starts": {"HSE06": 3, "r²SCAN": 18}, "largest_force_ev_per_angstrom": 0.041, "relaxed_positions_of_atoms_that_moved_over_0.15_angstrom": {"Hf3": [4.26, 4.74, 1.42], "Hf4": [3.28, 8.68, 7.45], "Hf14": [4.77, 4.23, 9.01], "Hf26": [6.64, 7.48, 4.35], "Hf30": [4.53, 0.21, 9.55], "O43": [3.9, 9.28, 9.37], "O46": [4.71, 6.13, 7.92], "O48": [6.73, 4.89, 8.84], "O52": [6.78, 9.49, 4.69], "O53": [2.87, 4.83, 4.71], "O55": [5.52, 8.42, 7.07], "O57": [6.64, 10.71, 8.56], "O65": [4.27, 10.78, 7.44], "O68": [6.11, 5.56, 1.84], "O77": [3.34, 5.44, 10.21], "O81": [4.21, 3.88, 6.9], "O84": [5.05, 3.61, 10.87], "O85": [4.71, 2.12, 8.66], "O93": [1.25, 6.93, 0.25], "O99": [2.35, 7.39, 8.8], "O100": [10.28, 9.36, 6.52], "O104": [7.94, 6.85, 2.96], "H108": [7.74, 2.51, 8.91]}}, {"charge": "−1", "unpaired_electrons": 0, "carriers": "some trapped elsewhere in the film", "lowest_of_the_charges_tried_at_fermi_levels": "above 4.83 eV", "formation_energy_in_hse06_ev": 9.8, "formation_energy_in_r2scan_ev": 9.11, "correction_included_in_hse06_ev": 0.23, "bonds_of_the_added_H": "Hf at 1.93, Hf at 2.12 Å", "trapped_pairs": [{"what": "a pair of electrons", "mainly_on": [{"atom": "Hf33", "share": 0.18, "from_the_added_atom_angstrom": 4.3, "bonds": "O at 2.03, O at 2.06, O at 2.16, O at 2.19, O at 2.22, O at 2.28 Å"}, {"atom": "Hf20", "share": 0.14, "from_the_added_atom_angstrom": 4.8, "bonds": "O at 2.07, O at 2.13, O at 2.13, O at 2.21, O at 2.33, O at 2.38, O at 2.61 Å"}, {"atom": "Hf15", "share": 0.13, "from_the_added_atom_angstrom": 5.4, "bonds": "O at 2.00, O at 2.03, O at 2.08, O at 2.13, O at 2.15, O at 2.19 Å"}]}], "other_minima": [{"uncorrected_energy_over_this_in_hse06_ev": 0.22, "unpaired_electrons": 2}], "unpaired_electrons_tried_in_either_method": [0, 2], "starts": {"HSE06": 2, "r²SCAN": 21}, "largest_force_ev_per_angstrom": 0.037, "relaxed_positions_of_atoms_that_moved_over_0.15_angstrom": {"Hf3": [4.26, 4.73, 1.41], "Hf4": [3.26, 8.71, 7.46], "Hf14": [4.82, 4.26, 9.0], "Hf26": [6.66, 7.48, 4.36], "Hf30": [4.53, 0.22, 9.56], "Hf36": [8.87, 1.79, 7.49], "O43": [3.87, 9.31, 9.39], "O46": [4.75, 6.13, 7.92], "O48": [6.77, 4.87, 8.83], "O52": [6.76, 9.49, 4.65], "O55": [5.38, 8.43, 7.04], "O57": [6.62, 10.73, 8.58], "O59": [8.43, 6.27, 7.66], "O65": [4.27, 10.8, 7.46], "O77": [3.35, 5.44, 10.2], "O81": [4.24, 3.89, 6.9], "O84": [5.06, 3.61, 10.86], "O85": [4.72, 2.14, 8.67], "O93": [1.26, 6.94, 0.25], "O99": [2.35, 7.39, 8.81], "O100": [10.34, 9.4, 6.47], "O103": [2.9, 0.98, 10.37], "O104": [7.93, 6.82, 2.95], "O105": [1.42, 9.46, 7.24], "O107": [6.45, 5.99, 5.86], "H108": [7.76, 2.51, 8.91]}}]}